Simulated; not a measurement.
{"formula": "Na2LiBiMg2O6", "space_group": "C2/m", "property": "refractive index and optical absorption", "method": {"name": "r²SCAN by independent particles, moved to HSE06's gap, without excitons, local fields, phonons or spin–orbit coupling", "program": "dft", "known_error": "In our tests on 54 crystals with direct gaps over 1.2 eV, it missed the refractive index measured below the gap by 3% on average, while Abbe numbers were about a quarter too high, and absorption near the edge was often only half the measured."}, "notes": ["If p, d or f levels of Bi form a band edge, spin–orbit coupling mixes them, which can shrink the spread between polarisations.", "The onsets share the error of HSE06's gap. In our tests on 150 semiconductors to which it gave 1 to 4 eV, HSE06 missed the measured gap by 0.3 eV on average, and was up to about 1 eV too narrow in ionic ones.", "The remaining notes are on the crystal's structure and ground state.", "The gap in r²SCAN is typically 20 to 30% too narrow, by our tests."], "values": {"refractive_index_at_long_wavelengths": 1.85, "electronic_permittivity": 3.42, "refractive_index_at_589_nm": 1.9, "refractive_index_at_589_nm_by_polarisation": {"perpendicular to the ab plane": 1.84, "along b": 1.91, "along a": 1.94}, "birefringence_at_long_wavelengths": 0.087, "birefringence_at_589_nm": 0.1, "abbe_number": 22, "onset_of_direct_absorption_at_1_per_μm_eV": 3.87, "onset_above_band_gap_eV": 0.21, "onset_of_direct_absorption_at_10_per_μm_eV": 4.12, "direct_absorption_at_589_nm_per_μm": 0, "efficiency_of_an_ideal_solar_cell_0.5_μm_thick_by_direct_absorption_percent": 0.1}, "structure": {"cell": {"a": 5.382, "b": 9.364, "c": 5.577, "beta": 109.24}, "sites": [["Na", "4g", 0, 0.3278, 0], ["Li", "2a", 0, 0, 0], ["Bi", "2d", 0, 0.5, 0.5], ["Mg", "4h", 0, 0.1648, 0.5], ["O", "4i", 0.2397, 0, 0.7154], ["O", "8j", 0.2431, 0.3375, 0.7155]], "relaxed_in": "r²SCAN", "starting_structure": "a calculated one from the Open Quantum Materials Database"}, "ground_state": {"method": "r²SCAN", "program": "dft", "energy_above_hull_meV_per_atom": 13, "magnetic_order": "none"}, "notes_on_the_results": {"notes": ["Every transition is moved up by 1.03 eV, which makes the least direct gap 3.84 eV, as in HSE06. The band gap in HSE06 is 3.66 eV, and without phonons nothing is absorbed between the two.", "The transition across r²SCAN's least direct gap, at Γ, is allowed: its Kane energy 2|p|²/m is 1.01 eV, as a mean over polarisations. Another strong transition lies only 0.10 eV higher, and isn't counted.", "Some polarisation reaches 1 per μm at 3.84 eV, and at 3.92 eV all of them do, a spread of 0.08 eV. The first polarisation lies at 43° from c and the last at 23° from a, 90° apart.", "Up to 11 eV, the mean ε₂, smoothed by 0.1 eV, has 5 peaks, of which the lowest in energy and the most prominent are 2.7 at 4.7 eV, 2.4 at 5.9 eV, 4.3 at 7.9 eV and 4.8 at 9.0 eV."]}, "run_times": {"this_property": ["HSE06 single point with band energies (12 atoms, 80 k-points, bands at 4 k-points): 24 s on 16 vCPUs (Intel Xeon).", "r²SCAN single point with independent-particle optics (12 atoms, 135 k-points, 78 bands, k·p interpolation between the k-points): 69 s on 4 vCPUs (Intel Xeon).", "r²SCAN single point with independent-particle optics (12 atoms, 135 k-points, 1 k-point for the optics, 19 empty bands): 27 s on 4 vCPUs (Intel Xeon).", "Together these used 13 vCPU-minutes."]}}